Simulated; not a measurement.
{"formula": "Mg2Pt5CuB2", "space_group": "P4/mbm", "property": "Bader charges", "method": {"name": "r²SCAN, with Bader's analysis of the density", "program": "our DFT code", "known_error": "In our tests on over 100 crystals, our DFT code's and VASP's mean charges of an element differed by 0.01 e in the median, and by about 0.3 e at most, in perchlorates, where our DFT code's match a calculation with all the electrons."}, "notes": ["A Bader charge is not an oxidation state: in a salt it's usually smaller, and in an alloy it also counts how the atoms share the space.", "Our own script averages the atoms' charges, and gives any maximum of the density on a bond between two like atoms of a non-metal or metalloid to those atoms.", "Electrons between the atoms, as in an electride, count as an atom's unless the density has a maximum there.", "The values leave out spin–orbit coupling."], "values": {"mean_charges_e": {"Mg": 1.67, "Pt": -0.79, "Cu": 0.25, "B": 0.18}, "mean_basin_volumes_Å3": {"Mg": 5.2, "Pt": 19.5, "Cu": 10.7, "B": 7.1}}, "structure": {"cell": {"a": 9.127, "c": 3.194}, "sites": [["Mg", "4g", 0.1747, 0.6747, 0], ["Pt", "2c", 0, 0.5, 0.5], ["Pt", "8j", 0.0732, 0.212, 0.5], ["Cu", "2a", 0, 0, 0], ["B", "4g", 0.3708, 0.8708, 0]], "relaxed_in": "r²SCAN", "starting_structure": "a calculated one from the Alexandria database"}, "ground_state": {"method": "r²SCAN", "program": "our DFT code", "energy_above_hull_meV_per_atom": 22, "magnetic_order": "none"}, "run_times": {"this_property": ["Our DFT code, r²SCAN single point with Bader charges (20 atoms, 324 k-points): 25 s on 16 vCPUs (Intel Xeon)."]}}